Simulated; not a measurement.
{"material": "HfZn₂ on 4H-SiC(000-1)", "family": "contacts to silicon carbide", "design": {"semiconductor": "4H-SiC", "face": "(000-1)", "contact": "HfZn2"}, "name": "HfZn₂ on 4H-SiC(000-1)", "semiconductor": "4H-SiC", "semiconductor_face": "(000-1)", "contact": "HfZn2", "contact_structure": "relaxed from COD 7221109", "contact_space_group": "Fd-3m", "spin": "none, so any magnetic order is left out", "terminating_element": null, "segregated_element": null, "method": "Periodic cells of alternating semiconductor and contact, each with two interfaces and its own orientation of the contact, which takes the strain. The learned potential PET-MAD chose each cell's endings and arrangement. Our DFT code then relaxed all but the semiconductor's middle in r²SCAN (PAW, 480 eV). A barrier joins r²SCAN's Fermi level to the bulk's HSE06 band edges through the electrostatic potential in that middle, with spin–orbit coupling in the valence edge. It is the named face's, and the interface energy is the mean of that face's and the opposite one's. The interface energy is against the bulk semiconductor and the strained contact, whose strain energy is the learned potential's, at the chemical potentials given, which are in the middle of any range that is left free, and against the pure element for any added atoms. That with no reservoir has each cell at the potentials that favour it least, of those that the two crystals allow. A relaxation has settled once its forces are under 0.12 eV/Å and the next step promises under 0.03 eV, or once they are under 0.35 eV/Å and two steps have gained under 0.03 eV.", "check_against_measurements": {"summary": "This method failed its comparison with measurements on such contacts. Against 8 published barriers of cleanly laid or reacted contacts on bare 6H-SiC, it was 0.39 eV off (root mean square), and 0.18 eV too high on average. Seven more, on oxygen-covered 3C-SiC, were 0.71 eV too low. Over all 15, the difference between two contacts was 0.51 eV off, which is worse than the 0.41 eV of predicting none, and had the right sign in only 12 of 23 pairs that differ by 0.2 eV or more. Most compounds, and interface energies, are unchecked. The calculated gaps are 0.11 to 0.14 eV under the measured ones in Hara's thesis (Kyoto University). So these values are this method's, and aren't known to be a real contact's.", "properties": {}}, "notes": ["with one cell, the barrier is that of the arrangement found, and another search could give a different one", "on this polar face the barrier is rough, as the potential's slope in the semiconductor's middle is followed in a straight line to the face", "every interface is clean and at 0 K; the search lets the outer 3 to 4 Å of each crystal mix, which for a reactive metal can take up most or all of the contact, as that may be only 11 Å thick", "the search is short and can miss the lowest arrangement, and the barriers have no image lowering or band bending", "the k-mesh is shifted to leave out the zone's centre, so states at a band's very edge aren't sampled; a negative barrier means that the Fermi level lies in the band, and its size is rough", "VASP supplied the band edges' small steps from the k-mesh to the true extrema, and the spin–orbit shift", "the search could add or remove outer atoms, so the element that meets the contact needn't be the one that usually ends this face"], "electron_barrier_eV": 1.08, "hole_barrier_eV": 2.06, "hse06_band_gap_eV": 3.14, "interface_energy_J_per_m2": 1.18, "interface_energy_with_no_reservoir_J_per_m2": 1.37, "values_are": "means over the cells", "cells_without_a_result": 0, "barrier_standard_error_eV": 0.27, "barrier_standard_error_is": "from the 0.27 eV by which such a contact's cells usually scatter", "chemical_potentials_against_the_elements_eV": {"Si": -0.36, "C": -0.36, "Hf": -0.38, "Zn": -0.19}, "cells": [{"contact_face": "(111)", "contact_strains_percent": [3.5, 3.5], "area_angstrom2": 24.6, "formula": "C27Hf8Si27Zn13", "electron_barrier_eV": 1.08, "hole_barrier_eV": 2.06, "interface_energy_J_per_m2": 1.18, "rough_electron_barrier_at_the_opposite_face_eV": 1.01, "k_mesh": [6, 6, 1], "largest_force_eV_per_angstrom": 0.106, "relaxation_settled": true, "thickest_mixed_layer_angstrom": 0.0, "contact_atoms": 21, "contact_atoms_over_3.6_angstrom_from_the_semiconductors": 15, "structure_from_the_learned_potential": {"lattice_angstrom": [[4.614, 2.664, 0.0], [-4.614, 2.664, 0.0], [1.526, 0.863, 37.086]], "species": ["Zn", "Zn", "Zn", "Hf", "Zn", "Hf", "Si", "Si", "Si", "C", "C", "C", "Si", "Si", "Si", "C", "C", "C", "Si", "Si", "Si", "C", "C", "C", "Si", "Si", "Si", "C", "C", "C", "Si", "Si", "Si", "C", "C", "C", "Si", "Si", "Si", "C", "C", "C", "Si", "Si", "Si", "C", "C", "C", "Si", "Si", "Si", "C", "C", "C", "Si", "Si", "Si", "C", "C", "C", "Hf", "Zn", "Hf", "Zn", "Zn", "Zn", "Hf", "Zn", "Hf", "Zn", "Zn", "Zn", "Hf", "Zn", "Hf"], "cartesian_positions_angstrom": [[-1.549, 3.567, -14.707], [-3.822, 2.244, -14.705], [0.787, 2.214, -14.706], [-1.534, 0.894, -12.776], [-3.074, 3.558, -12.557], [0.006, 3.556, -12.344], [-0.008, 0.061, -10.39], [1.593, 2.645, -10.388], [-1.582, 2.629, -10.387], [0.001, 3.554, -9.832], [3.076, 3.554, -9.726], [-3.075, 3.553, -9.727], [-0.001, 3.556, -7.906], [-3.076, 3.555, -7.852], [-1.538, 0.892, -7.845], [1.529, 4.438, -7.256], [-0.001, 1.788, -7.256], [-1.532, 4.439, -7.256], [0.001, 1.783, -5.352], [1.533, 4.439, -5.352], [-1.532, 4.439, -5.352], [1.539, 0.889, -4.728], [-1.538, 0.89, -4.728], [0.0, 3.553, -4.719], [1.538, 0.888, -2.832], [-1.538, 0.888, -2.832], [0.0, 3.552, -2.832], [-1.538, 2.664, -2.209], [0.0, 0.0, -2.209], [1.538, 2.664, -2.209], [-1.538, 2.664, -0.315], [0.0, 0.0, -0.315], [1.538, 2.664, -0.315], [1.538, 0.888, 0.315], [-1.538, 0.888, 0.315], [0.0, 3.552, 0.315], [1.538, 0.888, 2.203], [-1.538, 0.888, 2.203], [0.0, 3.552, 2.203], [0.0, 1.776, 2.826], [1.538, 4.44, 2.826], [-1.538, 4.44, 2.826], [-0.0, 1.775, 4.717], [1.538, 4.439, 4.718], [-1.538, 4.439, 4.719], [1.537, 0.886, 5.356], [-1.538, 0.888, 5.355], [0.0, 3.55, 5.355], [1.535, 0.885, 7.234], [0.001, 3.547, 7.233], [-1.538, 0.888, 7.233], [4.608, 2.658, 7.863], [-1.538, 2.666, 7.863], [1.542, 2.658, 7.864], [-0.008, 5.28, 9.749], [-1.572, 2.692, 9.749], [1.583, 2.677, 9.75], [0.035, 3.534, 10.418], [-3.106, 3.526, 10.417], [-1.542, 0.924, 10.418], [0.003, 1.772, 11.917], [3.079, 1.774, 12.316], [-3.075, 1.774, 12.428], [-0.765, 3.109, 14.315], [3.841, 3.1, 14.315], [1.546, 1.766, 14.318], [-3.078, 1.767, 15.752], [-0.001, 1.767, 16.326], [-1.536, 4.43, 16.82], [0.767, 3.097, 18.352], [-1.536, 1.768, 18.353], [0.768, 0.438, 18.352], [3.07, 1.763, 19.868], [-3.079, 1.764, 20.371], [0.0, 1.761, 20.985]]}, "structure_relaxed_in_r2scan": {"lattice_angstrom": [[4.614, 2.664, 0.0], [-4.614, 2.664, 0.0], [1.52, 0.881, 37.131]], "species": ["Zn", "Zn", "Zn", "Hf", "Zn", "Hf", "Si", "Si", "Si", "C", "C", "C", "Si", "Si", "Si", "C", "C", "C", "Si", "Si", "Si", "C", "C", "C", "Si", "Si", "Si", "C", "C", "C", "Si", "Si", "Si", "C", "C", "C", "Si", "Si", "Si", "C", "C", "C", "Si", "Si", "Si", "C", "C", "C", "Si", "Si", "Si", "C", "C", "C", "Si", "Si", "Si", "C", "C", "C", "Hf", "Zn", "Hf", "Zn", "Zn", "Zn", "Hf", "Zn", "Hf", "Zn", "Zn", "Zn", "Hf", "Zn", "Hf"], "cartesian_positions_angstrom": [[-1.559, 3.55, -14.723], [-3.814, 2.231, -14.73], [0.779, 2.19, -14.722], [-1.545, 0.9, -12.717], [-3.074, 3.549, -12.581], [0.003, 3.559, -12.356], [-0.003, 0.071, -10.405], [1.598, 2.641, -10.406], [-1.593, 2.631, -10.404], [0.001, 3.556, -9.845], [3.077, 3.556, -9.719], [-3.075, 3.558, -9.716], [0.0, 3.556, -7.91], [-3.075, 3.556, -7.852], [-1.537, 0.892, -7.846], [1.53, 4.438, -7.251], [0.0, 1.79, -7.251], [-1.528, 4.439, -7.25], [0.0, 1.784, -5.353], [1.533, 4.438, -5.352], [-1.532, 4.439, -5.352], [1.538, 0.89, -4.727], [-1.537, 0.89, -4.726], [0.0, 3.553, -4.717], [1.538, 0.888, -2.832], [-1.538, 0.888, -2.832], [0.0, 3.552, -2.832], [-1.538, 2.664, -2.209], [0.0, 0.0, -2.209], [1.538, 2.664, -2.209], [-1.538, 2.664, -0.315], [0.0, 0.0, -0.315], [1.538, 2.664, -0.315], [1.538, 0.888, 0.315], [-1.538, 0.888, 0.315], [0.0, 3.552, 0.315], [1.538, 0.888, 2.203], [-1.538, 0.888, 2.203], [0.0, 3.552, 2.203], [0.0, 1.776, 2.826], [1.538, 4.44, 2.826], [-1.538, 4.44, 2.826], [0.0, 1.776, 4.718], [1.538, 4.44, 4.718], [-1.538, 4.44, 4.721], [1.536, 0.887, 5.352], [-1.538, 0.89, 5.352], [0.002, 3.551, 5.352], [1.537, 0.887, 7.238], [0.001, 3.55, 7.239], [-1.537, 0.889, 7.238], [4.606, 2.661, 7.862], [-1.536, 2.671, 7.861], [1.544, 2.658, 7.86], [-0.009, 5.289, 9.756], [-1.566, 2.689, 9.756], [1.576, 2.673, 9.755], [0.04, 3.534, 10.402], [-3.109, 3.526, 10.401], [-1.544, 0.928, 10.403], [-0.001, 1.774, 11.949], [3.088, 1.758, 12.321], [-3.067, 1.775, 12.42], [-0.795, 3.094, 14.333], [3.867, 3.074, 14.324], [1.555, 1.795, 14.321], [-3.072, 1.763, 15.733], [0.001, 1.762, 16.342], [-1.541, 4.43, 16.84], [0.761, 3.096, 18.374], [-1.541, 1.759, 18.373], [0.767, 0.432, 18.374], [3.073, 1.757, 19.889], [-3.083, 1.759, 20.399], [-0.003, 1.753, 21.011]]}}], "notes_on_the_results": {"notes": ["the search could add or remove atoms at the chemical potentials given, as if from a reservoir, and the interface energy includes what that gained; had the two crystals been their only source, with pure elements left over, the same cells would give 1.37 J/m², or less if those elements reacted in turn"]}, "run_times": ["structure search with the learned potential PET-MAD (75 atoms): 485 s on 16 vCPUs (AMD EPYC).", "r²SCAN relaxation in our DFT code (75 atoms): 239 s on 16 vCPUs (Intel Xeon).", "r²SCAN single point in our DFT code (75 atoms): 321 s on 16 vCPUs (Intel Xeon)."]}